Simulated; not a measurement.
{"formula": "Pb2BrCl3", "space_group": "P3m1", "property": "refractive index and optical absorption", "method": {"name": "r²SCAN+rVV10 by independent particles, moved to HSE06's gap, without excitons, local fields, phonons or spin–orbit coupling", "program": "dft", "known_error": "In our tests on 54 crystals with direct gaps over 1.2 eV, it missed the refractive index measured below the gap by 3% on average, while Abbe numbers were about a quarter too high, and absorption near the edge was often only half the measured."}, "notes": ["Local fields would lower the index and the absorption most for light polarised perpendicular to its layers. In our tests on four layered semiconductors, that index less the one within the layers was 0.2 to 0.6 too high, so a large birefringence may be half the real one, and a small one many times too small or of the wrong sign. If p, d or f levels of Pb form a band edge, spin–orbit coupling mixes them, which can brighten a weak or forbidden transition, though not one that parity forbids, and can shrink the spread between polarisations.", "The onsets share the error of HSE06's gap. In our tests on ten halides of Tl or Pb, HSE06 without spin–orbit coupling missed the measured gap by 0.3 eV on average, either way.", "In our tests on five halides of Tl or Pb, HSE06's gap with the coupling was 0.4 to 1.0 eV narrower than the measured one.", "The remaining notes are on the crystal's structure and ground state.", "Without spin–orbit coupling, the gap in r²SCAN+rVV10 of a halide of Tl or Pb is typically about 10% too narrow.", "With spin–orbit coupling a gap in r²SCAN+rVV10 is usually too narrow, so it needn't be nearer the real one than the gap without."], "caution": "Some of these results are doubtful; see the notes after them.", "values": {"refractive_index_at_long_wavelengths": 2.07, "electronic_permittivity": 4.3, "refractive_index_at_589_nm": 2.15, "refractive_index_at_589_nm_by_polarisation": {"across c": 2.19, "along c": 2.07}, "birefringence_at_long_wavelengths": 0.114, "birefringence_at_589_nm": 0.126, "abbe_number": 19, "onset_of_direct_absorption_at_1_per_μm_eV": 4.12, "onset_above_band_gap_eV": 0.5, "onset_of_direct_absorption_at_10_per_μm_eV": 4.64, "direct_absorption_at_589_nm_per_μm": 0, "efficiency_of_an_ideal_solar_cell_0.5_μm_thick_by_direct_absorption_percent": 0.2}, "structure": {"cell": {"a": 4.373, "c": 22.906}, "sites": [["Pb", "1a", 0, 0, 0], ["Pb", "1a", 0, 0, 0.2429], ["Pb", "1b", "1/3", "2/3", 0.4805], ["Pb", "1b", "1/3", "2/3", 0.7235], ["Br", "1a", 0, 0, 0.7975], ["Br", "1c", "2/3", "1/3", 0.9263], ["Cl", "1a", 0, 0, 0.5442], ["Cl", "1b", "1/3", "2/3", 0.0634], ["Cl", "1b", "1/3", "2/3", 0.3063], ["Cl", "1c", "2/3", "1/3", 0.1796], ["Cl", "1c", "2/3", "1/3", 0.4179], ["Cl", "1c", "2/3", "1/3", 0.6604]], "relaxed_in": "r²SCAN+rVV10", "starting_structure": "a calculated one from the Open Quantum Materials Database"}, "ground_state": {"method": "r²SCAN+rVV10", "program": "dft", "energy_above_hull_meV_per_atom": 91, "magnetic_order": "none"}, "notes_on_the_results": {"notes": ["Every transition is moved up by 0.58 eV, which makes the least direct gap 3.70 eV, as in HSE06. The band gap in HSE06 is 3.62 eV, and without phonons nothing is absorbed between the two.", "The transition across r²SCAN+rVV10's least direct gap, at Γ, is weak: its Kane energy 2|p|²/m is 0.36 eV, as a mean over polarisations (0.00 across c and 1.1 along c). The first transition at that point whose mean Kane energy is 1 eV or more lies 0.90 eV higher.", "Direct absorption that is under 1 per μm, but can still matter in a thick piece, begins at the least direct gap of 3.70 eV.", "Some polarisation reaches 1 per μm at 3.76 eV, and at 4.36 eV all of them do, a spread of 0.61 eV. By axis, it is first reached at 4.36 eV across c and 3.76 eV along c.", "Up to 11 eV, the mean ε₂, smoothed by 0.1 eV, has a peak of 11 at 6.2 eV.", "Spin–orbit coupling, which is left out, narrows the least direct gap by 0.54 eV, and may move the onsets by as much. A solar cell's efficiency could be far from this one.", "The remaining notes are on the crystal's structure and ground state.", "The crystal's relaxation moved far from the starting structure.", "Another structure of this formula, one from Alexandria in space group C2/m, lies 10 meV per atom below the crystal."]}, "run_times": {"this_property": ["HSE06 single point with band energies (12 atoms, 25 k-points, bands at 6 k-points): 32 s on 16 vCPUs (AMD EPYC).", "r²SCAN+rVV10 single point with independent-particle optics (12 atoms, 98 k-points, 122 bands, k·p interpolation between the k-points): 69 s on 4 vCPUs (Intel Xeon).", "r²SCAN+rVV10 single point with independent-particle optics (12 atoms, 98 k-points, 1 k-point for the optics, 28 empty bands): 58 s on 4 vCPUs (Intel Xeon).", "Together these used 17 vCPU-minutes."]}}